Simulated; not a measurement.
{"material": "amorphous SiO₂/largely crystalline HfO₂ with an oxide layer of 75% Eu and 25% Pr", "family": "dipole layers between amorphous silica and largely crystalline hafnia", "design": {"dopant": "Eu", "codopant": "Pr", "share": 25}, "added_cations_1e14_per_cm2": {"Eu": 5.44, "Pr": 1.81}, "method": "Learned potentials made this structure. NEP89 quenched the two films, and PET-MAD relaxed them, and then, with every mass set to 25 u, melted the middle of the stack at 5000 K, held it at 3200 K for 4.5 ps, cooled it to 1400 K in 9 ps and then to 100 K, and relaxed it. r²SCAN in VASP at 420 eV (PAW, Γ point, dipole correction) then relaxed it for up to 12 steps, towards 0.12 eV/Å. Atoms tagged 0 stayed where the potentials put them, and those tagged 2 moved as one body. A threshold shift is the vacuum step of a blank, which is the same stack with a layer of HfO₂, less this stack's. The learned potential is poor for open 4f shells, so it melted Y in place of Eu, and only the DFT relaxation tells the two apart. There Eu is trivalent, with its 4f electrons held in the core, so their levels are left out of the gap. The learned potential is poor for open 4f shells, so it melted La in place of Pr, and only the DFT relaxation tells the two apart. There Pr is trivalent, with its 4f electrons held in the core, so their levels are left out of the gap. Our DFT code has no PAW file of Eu, Gd or Yb with 4f in the core, so VASP calculated these cells. The undoped ones are our DFT code's.", "check_against_measurements": "This method missed its check: for six elements, differences between mean shifts were 0.32 V off, where 0.25 was allowed and predicting no change gives 0.44. That supports a large change's direction, and not its size. The other quantities are unchecked. No measured shift was compared for Eu. No measured shift was compared for Pr.", "limits": "There is no silicon channel, gate metal or fixed charge, and the layer was put at the interface by hand. The potentials have no explicit long-range electrostatics. PET-MAD's energies favour large dipoles more than r²SCAN's do, so it probably exaggerates differences between layers. The slab's free faces can set its gap. The melt's height is fixed by an assumed volume for each oxide, which the added thickness mostly repeats.", "note": "This is one small glass. Its step scatters from glass to glass by 0.6 to 1.2 V, depending on the layer, so only the mean of many is a prediction. A state's shares are of its weight inside VASP's PAW spheres, and another division would give other shares.", "caution": "Some of these results are doubtful; see the notes after them.", "zero_of_the_shifts": "The blank only adds HfO₂ to HfO₂, which should shift nothing, yet its vacuum step lies 0.26 ± 0.05 V from that of the stack with no layer, for an unknown cause. So the zero of these shifts is unsure by about that much, and those from the blank were mostly more negative than the measured ones.", "threshold_shift_of_all_cells_V": {"mean": -0.383, "standard_error": 0.066, "cells": 128, "mean_from_the_stack_with_no_layer": -0.118}, "r2SCAN": {"vacuum_step_hafnia_less_silica_eV": -1.206, "slab_gap_eV": 3.582, "highest_filled_state_shares": {"Si": 0.0, "O": 0.87, "Hf": 0.12, "Eu": 0.0, "Pr": 0.0}, "lowest_empty_state_shares": {"Si": 0.02, "O": 0.15, "Hf": 0.15, "Eu": 0.13, "Pr": 0.55}, "threshold_shift_V": -0.936, "largest_force_left_eV_per_angstrom": 0.088, "dopants": {"Eu": {"effective_coordination_number": 5.87, "oxygen_bond_angstrom": 2.329, "share_of_its_oxygens_on_Si": 0.36, "share_of_its_oxygens_on_Hf": 0.68}, "Pr": {"effective_coordination_number": 5.18, "oxygen_bond_angstrom": 2.394, "share_of_its_oxygens_on_Si": 0.3, "share_of_its_oxygens_on_Hf": 0.7}}, "Si_O_Si_bridges": 43, "oxygens_on_one_Si": 10, "O_O_bonds": 0}, "structure_from_the_learned_potentials": {"cell_angstrom": [10.5, 10.5, 29.0], "elements": "Si Si O O O Si O Si Si O O Si O O Si O O O O O O Si O O Si Si Si Si O O O Si O O O O Si O Si O O O O O Si O O O Si O O Si O Si O O Si O O O Si O Si O O O O O Si O Si O Hf O Hf O O O O O O O O O Hf Hf Hf Hf O O O O O O O Hf Hf Hf O O O O O Hf Hf O O O O Hf O Hf O O O Hf O Hf Hf O Hf O O Hf O O O O Hf Hf Hf O Hf O O O O O Hf O Hf O O O Eu O O O O O O O Eu O O O Pr Eu Eu O Pr O Eu Eu", "tags": "11010011101110000100101101000010011000100000001101111100010111110011101111111111112121212122211211222122222122221212212212121221212111212111122211111111111111111111", "positions_angstrom": [[9.55, 9.308, 12.794], [5.744, 7.526, 9.379], [6.332, 1.3, 5.033], [2.394, 5.866, 12.867], [5.314, 8.679, 8.24], [4.929, 1.329, 5.887], [6.123, 3.143, 10.371], [7.717, 2.934, 10.057], [1.759, 0.244, 13.375], [9.841, 3.925, 6.76], [8.425, 3.51, 11.356], [6.139, 7.593, 12.42], [0.068, 2.054, 11.288], [1.359, 10.039, 5.28], [8.41, 9.022, 7.227], [3.289, 8.158, 5.46], [5.456, 6.79, 6.256], [9.468, 7.75, 13.175], [3.045, 9.826, 7.473], [9.927, 9.384, 6.798], [4.489, 6.603, 9.812], [8.284, 3.799, 7.222], [2.276, 1.436, 9.895], [0.606, 9.653, 13.115], [10.483, 0.13, 5.925], [7.216, 9.822, 14.288], [7.74, 1.018, 5.807], [6.879, 6.454, 6.951], [4.402, 2.863, 5.967], [0.426, 1.409, 6.795], [10.358, 0.374, 9.362], [3.821, 6.833, 6.239], [3.861, 0.31, 5.196], [4.334, 4.52, 11.81], [0.982, 1.708, 13.638], [8.003, 7.577, 6.622], [0.567, 2.962, 7.186], [3.082, 6.84, 7.717], [0.685, 1.699, 9.825], [7.867, 2.301, 6.794], [8.279, 9.181, 8.819], [9.19, 0.723, 5.054], [6.716, 6.516, 8.57], [3.444, 5.372, 5.612], [4.472, 10.071, 8.246], [1.948, 3.514, 6.612], [2.034, 3.468, 11.927], [4.29, 10.412, 9.83], [2.856, 9.693, 5.842], [6.852, 6.164, 12.836], [6.058, 3.312, 13.181], [3.437, 5.79, 8.917], [6.298, 7.968, 10.822], [0.65, 2.914, 12.541], [8.104, 3.951, 8.814], [0.556, 2.949, 8.804], [3.469, 4.04, 6.562], [2.561, 0.025, 14.753], [7.447, 10.14, 6.589], [9.546, 6.516, 16.394], [5.281, 3.155, 11.744], [2.688, 0.067, 12.072], [2.728, 4.892, 11.63], [8.729, 10.347, 13.856], [3.98, 4.497, 8.067], [5.157, 0.792, 7.42], [2.386, 5.331, 10.089], [7.982, 1.299, 9.81], [3.419, 0.821, 10.846], [7.414, 4.981, 6.526], [8.864, 10.397, 9.833], [9.042, 9.727, 11.307], [7.626, 4.286, 19.816], [8.948, 5.767, 19.238], [9.719, 1.099, 15.786], [0.792, 3.977, 18.003], [2.096, 0.144, 19.441], [6.462, 4.848, 15.479], [3.068, 3.273, 15.58], [3.83, 10.086, 17.18], [5.726, 0.706, 19.118], [9.013, 2.861, 20.119], [2.36, 9.583, 23.958], [6.143, 5.851, 19.666], [2.358, 2.898, 22.433], [2.65, 4.467, 17.122], [5.858, 8.147, 22.438], [7.497, 7.531, 19.627], [4.109, 6.744, 21.952], [6.773, 3.752, 17.966], [9.36, 9.579, 23.963], [7.608, 9.266, 22.146], [2.358, 1.522, 23.905], [9.298, 8.343, 20.373], [4.391, 7.728, 18.396], [4.111, 0.233, 23.53], [0.611, 9.222, 19.822], [2.976, 1.346, 16.269], [2.359, 6.773, 23.908], [0.609, 9.266, 22.143], [0.612, 6.745, 21.952], [7.18, 7.069, 17.617], [0.608, 4.016, 22.14], [5.859, 2.899, 22.433], [7.61, 0.232, 23.531], [2.356, 4.331, 23.959], [7.607, 6.746, 21.952], [2.22, 6.107, 18.675], [4.108, 1.495, 21.949], [7.609, 5.482, 23.532], [0.611, 1.494, 21.947], [9.359, 2.898, 22.432], [0.349, 8.051, 18.178], [5.86, 4.327, 23.962], [6.052, 3.047, 20.343], [4.108, 5.482, 23.534], [7.61, 1.494, 21.948], [8.875, 8.354, 16.86], [0.61, 5.482, 23.531], [9.359, 6.769, 23.906], [1.151, 2.003, 19.123], [4.109, 4.017, 22.145], [4.17, 6.044, 16.178], [9.359, 8.148, 22.437], [8.124, 1.168, 16.994], [4.112, 9.269, 22.142], [9.359, 1.518, 23.901], [10.066, 9.62, 15.996], [2.36, 8.149, 22.436], [3.91, 6.435, 19.762], [0.61, 0.233, 23.529], [2.509, 8.18, 20.32], [4.989, 2.63, 18.679], [3.001, 2.391, 18.09], [5.858, 9.576, 23.967], [0.946, 1.457, 16.806], [9.36, 4.329, 23.96], [2.225, 2.922, 20.387], [5.9, 5.616, 17.254], [7.811, 9.302, 18.448], [0.133, 5.913, 18.016], [5.86, 1.517, 23.9], [7.61, 4.017, 22.143], [5.856, 6.768, 23.908], [6.808, 2.635, 15.61], [5.84, 8.394, 20.385], [4.355, 1.856, 11.647], [6.298, 0.52, 14.829], [5.119, 1.864, 16.792], [8.774, 2.635, 14.778], [4.307, 4.658, 18.421], [4.7, 7.414, 13.122], [8.04, 0.802, 19.727], [7.333, 8.886, 15.634], [6.775, 8.964, 13.034], [10.133, 0.433, 19.394], [0.463, 6.301, 14.111], [8.094, 4.333, 13.182], [6.08, 10.272, 17.038], [1.51, 5.935, 16.221], [2.76, 7.994, 16.85], [10.383, 4.191, 13.198], [4.809, 5.48, 13.963], [4.094, 9.832, 19.841]]}, "structure_after_r2SCAN": {"cell_angstrom": [10.5, 10.5, 29.0], "elements": "Si Si O O O Si O Si Si O O Si O O Si O O O O O O Si O O Si Si Si Si O O O Si O O O O Si O Si O O O O O Si O O O Si O O Si O Si O O Si O O O Si O Si O O O O O Si O Si O Hf O Hf O O O O O O O O O Hf Hf Hf Hf O O O O O O O Hf Hf Hf O O O O O Hf Hf O O O O Hf O Hf O O O Hf O Hf Hf O Hf O O Hf O O O O Hf Hf Hf O Hf O O O O O Hf O Hf O O O Eu O O O O O O O Eu O O O Pr Eu Eu O Pr O Eu Eu", "tags": "11010011101110000100101101000010011000100000001101111100010111110011101111111111112121212122211211222122222122221212212212121221212111212111122211111111111111111111", "positions_angstrom": [[9.567, 9.307, 12.74], [5.717, 7.526, 9.341], [6.332, 1.3, 5.033], [2.448, 5.889, 12.71], [5.314, 8.679, 8.24], [4.929, 1.329, 5.887], [6.143, 3.066, 10.305], [7.747, 2.914, 10.04], [1.742, 0.202, 13.361], [9.841, 3.925, 6.76], [8.434, 3.534, 11.329], [6.082, 7.812, 12.298], [0.066, 2.04, 11.27], [1.359, 10.039, 5.28], [8.41, 9.022, 7.227], [3.289, 8.158, 5.46], [5.456, 6.79, 6.256], [9.385, 7.767, 13.167], [3.045, 9.826, 7.473], [9.927, 9.384, 6.798], [4.48, 6.587, 9.804], [8.284, 3.799, 7.222], [2.302, 1.466, 9.896], [0.644, 9.548, 13.096], [10.483, 0.13, 5.925], [7.248, 10.013, 14.064], [7.74, 1.018, 5.807], [6.879, 6.454, 6.951], [4.402, 2.863, 5.967], [0.426, 1.409, 6.795], [10.401, 0.368, 9.319], [3.821, 6.833, 6.239], [3.861, 0.31, 5.196], [4.309, 4.486, 11.609], [0.944, 1.673, 13.619], [8.003, 7.577, 6.622], [0.567, 2.962, 7.186], [3.082, 6.84, 7.717], [0.706, 1.694, 9.812], [7.867, 2.301, 6.794], [8.279, 9.181, 8.819], [9.19, 0.723, 5.054], [6.716, 6.516, 8.57], [3.444, 5.372, 5.612], [4.472, 10.071, 8.246], [1.948, 3.514, 6.612], [2.042, 3.426, 11.912], [4.286, 10.412, 9.825], [2.856, 9.693, 5.842], [6.753, 6.355, 12.623], [6.074, 3.456, 13.067], [3.425, 5.787, 8.903], [6.236, 8.132, 10.71], [0.638, 2.905, 12.522], [8.104, 3.951, 8.814], [0.556, 2.949, 8.804], [3.469, 4.04, 6.562], [2.543, -0.01, 14.743], [7.447, 10.14, 6.589], [9.59, 6.655, 16.129], [5.292, 3.156, 11.663], [2.67, 0.076, 12.056], [2.702, 4.838, 11.518], [8.776, 10.478, 13.664], [3.98, 4.497, 8.067], [5.157, 0.792, 7.42], [2.318, 5.315, 10.006], [8.04, 1.29, 9.803], [3.434, 0.825, 10.849], [7.414, 4.981, 6.526], [8.909, 10.385, 9.798], [9.141, 9.669, 11.228], [7.658, 4.491, 19.489], [8.98, 5.98, 18.975], [9.721, 1.299, 15.689], [0.806, 4.184, 17.746], [2.024, 0.437, 19.318], [6.459, 5.122, 15.257], [3.001, 3.392, 15.36], [3.76, 10.243, 17.127], [5.764, 0.979, 18.829], [9.104, 3.111, 19.801], [2.374, 9.825, 23.608], [6.199, 6.03, 19.389], [2.372, 3.141, 22.082], [2.668, 4.648, 16.868], [5.872, 8.39, 22.088], [7.513, 7.723, 19.333], [4.123, 6.986, 21.602], [6.751, 3.971, 17.673], [9.374, 9.821, 23.613], [7.622, 9.508, 21.795], [2.372, 1.765, 23.555], [9.32, 8.572, 20.044], [4.604, 7.661, 17.905], [4.125, 0.476, 23.18], [0.614, 9.446, 19.488], [2.946, 1.504, 16.12], [2.373, 7.015, 23.558], [0.623, 9.508, 21.792], [0.626, 6.987, 21.601], [7.265, 7.2, 17.344], [0.622, 4.258, 21.79], [5.873, 3.142, 22.083], [7.624, 0.474, 23.181], [2.37, 4.573, 23.609], [7.621, 6.988, 21.602], [2.268, 6.315, 18.381], [4.122, 1.737, 21.599], [7.623, 5.725, 23.181], [0.625, 1.736, 21.597], [9.373, 3.141, 22.082], [0.423, 8.228, 17.873], [5.874, 4.57, 23.612], [6.083, 3.273, 20.029], [4.122, 5.725, 23.183], [7.624, 1.737, 21.598], [8.862, 8.467, 16.559], [0.624, 5.724, 23.18], [9.373, 7.012, 23.555], [1.099, 2.259, 18.904], [4.123, 4.259, 21.794], [4.071, 6.124, 15.904], [9.373, 8.391, 22.086], [8.106, 1.388, 16.875], [4.126, 9.511, 21.791], [9.373, 1.761, 23.551], [10.01, 9.845, 15.824], [2.374, 8.391, 22.085], [3.967, 6.673, 19.451], [0.624, 0.476, 23.178], [2.586, 8.407, 19.927], [5.009, 2.873, 18.384], [3.011, 2.571, 17.881], [5.872, 9.819, 23.617], [0.949, 1.653, 16.678], [9.374, 4.571, 23.61], [2.241, 3.223, 20.085], [5.849, 5.88, 17.024], [7.823, 9.437, 18.137], [0.168, 6.104, 17.766], [5.874, 1.759, 23.55], [7.624, 4.259, 21.792], [5.87, 7.01, 23.558], [6.798, 2.858, 15.42], [5.802, 8.571, 20.033], [4.386, 1.834, 11.668], [6.336, 0.7, 14.617], [5.048, 2.008, 16.533], [8.829, 2.785, 14.637], [4.316, 4.845, 18.17], [4.667, 7.691, 13.056], [8.046, 1.002, 19.376], [7.333, 9.012, 15.364], [6.787, 9.182, 12.807], [10.147, 0.615, 19.016], [0.533, 6.364, 13.93], [8.106, 4.623, 13.069], [6.038, 10.372, 16.802], [1.505, 6.097, 15.98], [2.753, 8.13, 16.638], [10.437, 4.254, 13.112], [4.738, 5.628, 13.748], [4.06, 10.27, 19.626]]}, "notes_on_the_results": {"known_limit": "Where our DFT code holds a lanthanide's 4f shell in the core, it uses pslibrary's PAW files with an added f projector. That projector was set by agreement with VASP, so a repeat in VASP isn't wholly independent. "}, "run_times": ["melt and quench of 2 cells with the learned potential PET-MAD, 64 runs (164 atoms): 2,054 to 5,279 s each on 4 vCPUs (AMD EPYC, Intel Xeon).", "r²SCAN relaxation in VASP, 128 runs (164 atoms): 1,186 to 5,922 s each on 16 vCPUs (AMD EPYC, Intel Xeon).", "HSE06 single point in VASP, 4 runs (164 atoms): 1,214 to 2,394 s each on 16 vCPUs (AMD EPYC)."]}